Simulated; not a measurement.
{"formula": "Na2La2PtO6", "space_group": "C2", "property": "relaxed structure and formation energy", "method": {"name": "r²SCAN", "program": "dft", "known_error": "On oxides and halides in our tests, it missed measured formation enthalpies by 0.07 eV per atom and volumes by 1% on average. Its competing phases and elements may have used any of our builds. Put on one zero, their energies agreed within 0.13 meV per atom in nine of ten, but about one magnetic run in fifty ended in another state."}, "notes": ["A learned potential took the relaxation's first steps, and DFT finished it. No distortion of lower symmetry was looked for, except any that an order of spins or orbitals brings, so the crystal may be unstable against one.", "The values with spin–orbit coupling rest on a further run, with no atom moved. All the others leave it out.", "The hull is built from a list of measured and predicted phases of these elements, in the same method. Most of those were relaxed by a learned potential and then loosely by DFT, which in a few left the potential's cell as it was.", "In our tests the cohesive energies of 22 transition metals missed by 0.4 eV per atom on average, and a compound carries its elements' errors in proportion.", "A label such as Na1 counts that element's sites, in the structure's order.", "The formation energy is relative to bcc Na, double hcp La, fcc Pt and O₂ molecules.", "Our list of phases has no other structure of this formula, so none was compared.", "The relaxed crystal is itself among the listed phases, one from the Materials Project.", "In our tests on compounds of Rh, Ir, Pd, Pt or Au with oxygen or a halogen, the gap in r²SCAN was typically 30 to 50% narrower than HSE06's, which may itself be too wide."], "values": {"formation_energy_eV_per_atom": -2.4, "energy_above_hull_meV_per_atom": 2, "cohesive_energy_eV_per_atom": 5.38, "band_gap_eV": 2.55, "gap_is_direct": true, "least_direct_gap_eV": 2.55, "density_g_per_cm3": 6.88, "volume_Å3_per_atom": 13.5, "magnetic_order": "none", "formation_energy_with_spin_orbit_eV_per_atom": -2.408, "band_gap_with_spin_orbit_eV": 2.55, "least_direct_gap_with_spin_orbit_eV": 2.55, "dimensions_of_bonding": 3, "is_polar": true, "nearest_neighbours_Å": {"Pt–O": 2.02, "Na–O": 2.33, "La–O": 2.36}, "neighbours": {"Na1 and Na2": "6 O at 2.33 to 2.39 Å [distorted NaO₆ trigonal prism]", "Na3": "8 O at 2.48 to 2.95 Å", "La1 and La2": "8 O at 2.42 to 2.71 Å", "La3": "8 O at 2.36 to 2.87 Å", "Pt": "6 O at 2.02 to 2.07 Å [PtO₆ octahedron, angles 87 to 94°]", "O1, O4 and O6": "1 Pt at 2.02 to 2.05 Å, 2 Na at 2.35 to 2.58 Å and 3 La at 2.39 to 2.87 Å", "O2 and O5": "1 Pt at 2.02 to 2.05 Å, 3 Na at 2.33 to 2.79 Å and 2 La at 2.36 to 2.61 Å", "O3": "1 Pt at 2.07 Å, 2 Na at 2.36 and 2.95 Å and 3 La (1 at 2.47, 1 at 2.50 and 1 at 2.53 Å)"}, "shortest_distances_of_other_pairs_Å": {"Na–Pt": 2.81, "La–Pt": 3.14, "Na–Na": 3.34, "Na–La": 3.37, "La–La": 3.62}, "lowest_mixture_of_other_formulas": [{"formula": "Na2PtO3", "space_group": "Fddd", "share_of_atoms": 0.545, "formation_energy_eV_per_atom": -1.335, "structure_is_from": "the Materials Project"}, {"formula": "La2O3", "space_group": "P-3m1", "share_of_atoms": 0.455, "formation_energy_eV_per_atom": -3.683, "structure_is_from": "the Materials Project"}], "energy_above_that_mixture_meV_per_atom": 2}, "structure": {"cell": {"a": 9.47, "b": 9.377, "c": 6.69, "beta": 91.67}, "sites": [["Na", "2a", 0, 0, 0], ["Na", "2b", 0, 0.4886, 0.5], ["Na", "4c", 0.1751, 0.1706, 0.6457], ["La", "2a", 0, 0.6337, 0], ["La", "2b", 0, 0.8647, 0.5], ["La", "4c", 0.1763, 0.3067, 0.1513], ["Pt", "4c", 0.2462, 0.489, 0.7456], ["O", "4c", 0.0618, 0.3865, 0.8119], ["O", "4c", 0.0731, 0.0939, 0.3088], ["O", "4c", 0.1238, 0.6665, 0.6827], ["O", "4c", 0.1315, 0.8202, 0.1726], ["O", "4c", 0.2391, 0.425, 0.453], ["O", "4c", 0.2446, 0.056, 0.9672]], "relaxed_in": "r²SCAN", "before_relaxation": {"source": "a calculated one from the Materials Project", "space_group": "C2", "cell": {"a": 9.546, "b": 9.466, "c": 6.754, "beta": 91.31}, "sites": [["Na", "2a", 0, 0, 0], ["Na", "2b", 0, 0.4896, 0.5], ["Na", "4c", 0.1772, 0.1723, 0.6386], ["La", "2a", 0, 0.6348, 0], ["La", "2b", 0, 0.8655, 0.5], ["La", "4c", 0.176, 0.3076, 0.1512], ["Pt", "4c", 0.247, 0.4899, 0.7462], ["O", "4c", 0.0605, 0.3888, 0.8129], ["O", "4c", 0.0712, 0.096, 0.3064], ["O", "4c", 0.1252, 0.6683, 0.6831], ["O", "4c", 0.1299, 0.8205, 0.1717], ["O", "4c", 0.2421, 0.4245, 0.4519], ["O", "4c", 0.2469, 0.0573, 0.9662]]}}, "notes_on_the_results": {"notes": ["Through its 6 O, Na1 shares faces with 2 Pt, edges with 2 Na and 7 La, and corners with 4 Na (Na–O–Na 166 to 173°) and 2 La. Through its 6 O, Na2 shares faces with 2 Pt, edges with 4 Na and 5 La, and corners with 6 La. Through its 8 O, Na3 shares faces with 4 La and 2 Pt, edges with 4 Na and 3 La, and corners with 4 Na, 2 La and 2 Pt. Through its 8 O, La1 shares faces with 4 La and 2 Pt, edges with 5 Na and 2 La, and corners with 6 Na and 2 Pt. Through its 8 O, La2 shares faces with 4 Na and 2 Pt, edges with 3 Na and 4 La, and corners with 2 Na, 4 La and 2 Pt. Through its 8 O, La3 shares faces with 2 Na, 2 La and 2 Pt, edges with 5 Na and 2 La, and corners with 2 Na, 4 La and 2 Pt. Through its 6 O, Pt shares faces with 4 Na and 4 La, and corners with 2 Na and 4 La.", "No moments survive from a start with parallel spins.", "The band gap is direct, at Γ."]}, "run_times": {"relaxation_and_ground_state": ["The learned potential PET-MAD, first guess at the structure, which DFT may not use (22 atoms): 12 s on 4 vCPUs (AMD EPYC).", "r²SCAN single point, 3 runs (22 atoms): from 16 s (24 k-points) to 60 s (128 k-points) on 4 vCPUs, summing to 99 s.", "r²SCAN relaxation (22 atoms, 32 k-points, 5 steps): 34 s on 4 vCPUs (Intel Xeon 6975P-C).", "r²SCAN single point with band energies, 2 runs (22 atoms, 32 k-points): 20 s (bands at 5 k-points) and 1.7 min (bands at 76 k-points) on 4 vCPUs (Intel Xeon).", "r²SCAN+SOC single point with band energies (22 atoms, 24 k-points, bands at 9 k-points): 80 s on 4 vCPUs (Intel Xeon Platinum 8488C).", "Together these used 23 vCPU-minutes."]}}